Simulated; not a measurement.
{"formula": "La2CoRuGe2", "space_group": "P-4m2", "property": "orbital make-up of the electronic states", "method": {"name": "r²SCAN, with Löwdin's projections of the states", "program": "our DFT code", "known_error": "In our tests on 61 crystals, our DFT code and VASP agreed within 0.05 eV on a centre and 1 point on a share nine times in ten, but another choice of orbitals often changes a share by 10 to 60% of itself, and typically moves a centre by 0.1 eV, or by 0.3 for an early metal's d and 0.7 for a metal's p."}, "notes": ["Our DFT code projects the states on free atoms' orbitals, made orthogonal by Löwdin's method, and our own script averages over energy, so counts and shares are approximate.", "A shell's centre is the mean energy of the middle 80% of its filled states, over all its element's atoms, and its marks are the means around their 10% and 90% points. Its count includes its share of the bonds, so a formally empty shell has one too.", "Energies are from the Fermi level, and states are counted down to −12 eV, or −17 for La 5d, Ge 4s and Ge 4p. A shell may have gaps between its marks, so its centre is a mean and needn't be a level. Weight in a distant band can pull a mark far out, and the centre too.", "Densities of states are of both spins, and are converged to about 5%, except beside narrow peaks and in dips. Those at the Fermi level are averaged over about 0.1 eV, so beside a steep edge they take in its tail.", "The rest of the states lies in shells that aren't named, such as most elements' outer s, or in no orbital, as between the atoms. Most metals' empty p shells aren't projected on, so their neighbours' counts and shares take in part of that weight.", "The d shell of La is wide enough to take in part of the neighbours' states, so its weight in the filled states and at the Fermi level can be too high.", "The f shell of La is empty in the free atom, so its count is mixed in from other states, and its weight in the filled states and at the Fermi level depends much on the projection.", "The remaining notes are on the crystal's structure and ground state.", "r²SCAN puts the magnetic metals Cr, Fe and Co too low in energy beside many of their compounds, so one that has been made can seem unstable, most of all where that element is among its competing phases."], "caution": "The crystal's structure or ground state is in some doubt; see the notes after the results.", "structure": {"cell": {"a": 4.212, "c": 7.21}, "sites": [["La", "2g", 0, 0.5, 0.3079], ["Co", "1a", 0, 0, 0], ["Ru", "1b", 0.5, 0.5, 0], ["Ge", "2g", 0, 0.5, 0.8204]], "relaxed_in": "r²SCAN", "starting_structure": "a calculated one from the Open Quantum Materials Database"}, "values": {"filled_shells": {"La 5d": {"electrons_per_atom": 2.3, "centre_eV": -2.04, "lower_mark_eV": -6.6, "upper_mark_eV": -0.3}, "La 4f": {"electrons_per_atom": 0.2, "centre_eV": -1.77, "lower_mark_eV": -4.6, "upper_mark_eV": -0.3}, "Co 3d": {"electrons_per_atom": 7.9, "centre_eV": -1.6, "lower_mark_eV": -3.1, "upper_mark_eV": -0.7}, "Ru 4d": {"electrons_per_atom": 7.4, "centre_eV": -2.53, "lower_mark_eV": -4.7, "upper_mark_eV": -1.0}, "Ge 4s": {"electrons_per_atom": 1.3, "centre_eV": -8.98, "lower_mark_eV": -9.6, "upper_mark_eV": -6.1}, "Ge 4p": {"electrons_per_atom": 2.8, "centre_eV": -2.98, "lower_mark_eV": -4.5, "upper_mark_eV": -1.0}}, "states_at_the_fermi_level_per_eV_per_atom": 0.47, "mean_states_per_eV_per_atom_in_ranges_from_the_fermi_level": {"−1.5 to 0 eV": 1.04, "−0.3 to 0 eV": 0.57, "0 to 0.3 eV": 0.32, "0 to 1.5 eV": 0.81}, "shares_at_the_fermi_level_percent": {"La 5d": 46, "Ge 4p": 17, "Ru 4d": 16, "Co 3d": 10, "La 4f": 4, "the rest": 7}, "states_at_the_fermi_level_per_eV_per_atom_of_its_element": {"La 5d": 0.65, "La 4f": 0.058, "Co 3d": 0.28, "Ru 4d": 0.44, "Ge 4s": 0.007, "Ge 4p": 0.24}}, "ground_state": {"method": "r²SCAN", "program": "our DFT code", "energy_above_hull_meV_per_atom": 66, "magnetic_order": "antiferromagnetic", "kind_of_order_is_decided_in_this_method": false}, "notes_on_the_results": {"notes": ["Within 1.5 eV of the Fermi level the density of states, per eV and atom and averaged over about 0.1 eV, is highest (1.71) at −1.25 eV. It stays above half of that from −1.88 to −0.83 eV, which reaches beyond those 1.5 eV. Within 1.5 eV of the Fermi level it is lowest (0.24) at +0.25 eV.", "The remaining notes are on the crystal's structure and ground state.", "The magnetic order is undecided, since the lowest states are too close to rank with confidence. Only some starts reach its moments, and DFT often gives such a metal moments that the real one lacks, so this one's may not be real."]}, "run_times": {"this_property": ["Our DFT code, r²SCAN single point with density of states (12 atoms, 225 k-points, 1,296-point k-mesh for the density of states, spin-polarised): 2.3 min on 16 vCPUs (AMD EPYC)."]}}